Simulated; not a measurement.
{"material": "amorphous W₈₀N₂₀", "nominal_atomic_percent": {"N": 20, "W": 80}, "how_its_cells_were_made": "The learned potential PET-MAD-S 1.6 cooled 6 melts of about 100 atoms (starting temperature 4400 to 4500 K) at 98 to 860 K/ps, with its pressure corrected to DFT's, to 45% of their starting temperature, and then to 300 K in a few ps. VASP, in r²SCAN at one k-point, without spin, then relaxed each glass's atoms and volume at 0 K. Springs keep nitrogen atoms from pairing while a cell is hot, so a real melt might lose that nitrogen as gas. So fast a quench leaves more disorder than a real glass has, and the composition may really crystallise or unmix.", "cell": "Number 2 of 6. One cell's values scatter about the glass's.", "atoms_in_the_cell": {"N": 20, "W": 80}, "structure": {"method": "A learned potential's quench, relaxed in r²SCAN by VASP.", "cubic_cell_side_angstrom": 11.327, "positions_angstrom": {"N": [[3.79, 3.74, 8.98], [5.75, 3.78, 0.86], [10.27, 7.17, 5.42], [0.38, 2.31, 9.16], [3.04, 5.8, 7.74], [0.59, 4.63, 7.45], [0.3, 10.27, 4.74], [11.01, 5.22, 10.01], [6.41, 8.05, 4.8], [1.91, 5.21, 4.5], [2.77, 8.13, 8.3], [4.54, 9.89, 7.3], [0.7, 7.66, 9.77], [3.74, 2.29, 0.05], [8.93, 6.86, 1.93], [9.15, 10.31, 5.64], [8.41, 4.86, 10.21], [4.12, 6.91, 4.24], [5.99, 9.35, 1.94], [2.52, 8.59, 5.49]], "W": [[6.9, 8.42, 0.13], [11.03, 10.85, 6.64], [8.46, 5.82, 8.32], [0.4, 10.29, 0.06], [0.73, 7.49, 0.59], [6.48, 4.49, 6.9], [7.32, 10.83, 1.5], [2.8, 6.01, 1.21], [9.04, 1.05, 5.56], [10.12, 0.26, 1.56], [8.97, 3.46, 7.07], [2.52, 2.97, 1.56], [0.31, 5.47, 5.68], [10.95, 6.29, 8.27], [2.39, 10.51, 4.52], [8.44, 5.08, 2.81], [0.96, 0.18, 8.87], [2.54, 9.2, 1.58], [5.79, 3.38, 2.89], [2.39, 6.51, 9.5], [7.47, 7.95, 2.81], [9.55, 8.67, 1.14], [1.57, 3.08, 4.41], [4.79, 8.21, 8.6], [0.76, 5.23, 2.7], [6.74, 6.12, 10.31], [4.71, 3.15, 5.54], [4.67, 0.12, 5.89], [10.74, 3.1, 1.82], [6.88, 1.39, 6.87], [10.4, 7.12, 3.35], [11.25, 0.95, 4.19], [4.56, 8.73, 5.46], [6.23, 5.87, 4.35], [8.29, 8.28, 9.12], [4.48, 10.64, 2.79], [2.91, 0.41, 0.01], [10.17, 3.58, 4.48], [9.92, 3.45, 9.64], [4.91, 5.43, 8.63], [9.1, 0.89, 8.44], [0.21, 1.62, 11.12], [6.4, 0.46, 9.92], [4.18, 4.28, 10.96], [0.51, 8.41, 5.62], [4.87, 10.07, 0.03], [2.35, 1.34, 6.41], [4.07, 5.89, 6.05], [9.01, 10.42, 10.44], [7.48, 3.33, 4.86], [2.31, 9.75, 7.28], [7.77, 3.91, 0.6], [5.65, 1.67, 0.89], [8.91, 10.35, 3.49], [4.29, 7.38, 11.02], [3.68, 4.91, 3.5], [2.37, 2.45, 9.57], [8.56, 1.58, 11.16], [3.93, 11.29, 8.79], [0.2, 9.5, 2.86], [1.06, 4.5, 11.22], [3.68, 1.72, 3.65], [8.52, 1.96, 2.76], [10.92, 9.16, 8.88], [9.22, 8.54, 6.71], [5.86, 5.79, 1.46], [2.45, 3.93, 7.34], [10.0, 5.72, 0.44], [2.4, 9.22, 10.02], [0.02, 2.44, 7.11], [2.06, 7.37, 3.66], [6.62, 7.29, 6.83], [4.68, 7.88, 2.54], [4.87, 2.3, 8.17], [7.14, 9.89, 5.36], [8.78, 5.86, 5.56], [6.61, 10.06, 7.93], [1.55, 0.64, 2.21], [7.24, 3.09, 9.26], [6.43, 0.89, 4.0]]}}, "density": {"method": "The volume that VASP's r²SCAN gave after the learned potential's quench.", "known_error": "Against 31 measured amorphous metals it was 3% high on average, and its root-mean-square error in a change was 9%.", "g_per_cm3": 17.1}, "resistivity": {"method": "Calculated by the Kubo–Greenwood formula, in r²SCAN without spin, by our plane-wave PAW DFT code, at 500 eV on a shifted 3×3×3 mesh. The formula's delta function is broadened to a half-width of 0.1 eV at 1/e of its height. The conductivity is averaged over the axes. The structure is VASP's relaxed one, with no thermal motion, so the temperature enters only by the Fermi function. Spin–orbit coupling, localisation beyond the cell, and a real sample's impurities, voids and surfaces are left out.", "known_error": "It narrowly missed our bar on 93 measured amorphous metals with under 40% of Mn, Fe and Co. It was about 10% low on average, and the root-mean-square error of the logarithm was 26% (32% among films), against 53% for one constant. By a split made afterwards, the 71 that are based on transition metals give 21% against 28%, with 83% of clearly different pairs in the right order, where our bar is 85%. All ten that measure over 300 µΩ cm came out at 0.4 to 0.7 of that. Only one of the 93 held nitrogen, and none was a boride or phosphide of an early transition metal.", "cautions": ["Some of these results are doubtful; see the notes after them."], "at_300_k_microohm_cm": 170.0, "at_other_broadenings_microohm_cm": {"0.05 eV": 175.0, "0.2 eV": 166.0, "0.4 eV": 156.0}, "notes_on_the_results": {"cautions": ["In this cell, the program found no broadening at which the conductivity is level at 300 K.", "Among the checked alloys that were calculated at 100 to 200 µΩ cm, one constant did as well as this method (22%), so a small difference from another such alloy may not be real."]}}, "density_of_states": {"method": "Our sums over the same levels, in r²SCAN without spin, by our plane-wave PAW DFT code, each broadened by exp(−x²/s²) with s = 0.15 eV, and counting both spins.", "known_error": "It wasn't checked against measurements. A measured Sommerfeld coefficient is larger than the bare one, by the electrons' coupling to vibrations and spins.", "at_the_fermi_level_per_ev_and_atom": 0.53}, "run_times": ["r²SCAN ground state and Kubo–Greenwood sums in our DFT code (100 atoms): 237 s on 16 vCPUs (AMD EPYC)."]}